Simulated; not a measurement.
{"material": "amorphous SiO₂/largely crystalline HfO₂ with an oxide layer of 75% Ti and 25% Yb", "family": "dipole layers between amorphous silica and largely crystalline hafnia", "design": {"dopant": "Ti", "codopant": "Yb", "share": 25}, "added_cations_1e14_per_cm2": {"Ti": 5.44, "Yb": 1.81}, "method": "Learned potentials made this structure. NEP89 quenched the two films, and PET-MAD relaxed them, and then, with every mass set to 25 u, melted the middle of the stack at 5000 K, held it at 3200 K for 4.5 ps, cooled it to 1400 K in 9 ps and then to 100 K, and relaxed it. r²SCAN in VASP at 420 eV (PAW, Γ point, dipole correction) then relaxed it for up to 12 steps, towards 0.12 eV/Å. Atoms tagged 0 stayed where the potentials put them, and those tagged 2 moved as one body. A threshold shift is the vacuum step of a blank, which is the same stack with a layer of HfO₂, less this stack's. The learned potential is poor for open 4f shells, so it melted Lu in place of Yb, and only the DFT relaxation tells the two apart. There Yb is trivalent, with its 4f electrons held in the core, so their levels are left out of the gap. Our DFT code has no PAW file of Eu, Gd or Yb with 4f in the core, so VASP calculated these cells. The undoped ones are our DFT code's.", "check_against_measurements": "This method missed its check: for six elements, differences between mean shifts were 0.32 V off, where 0.25 was allowed and predicting no change gives 0.44. That supports a large change's direction, and not its size. The other quantities are unchecked. Measured with Ti alone, in other stacks: about +0.25 V for 1 nm of its oxide (Maeng et al., Applied Physics Letters 96, 082905, 2010). No measured shift was compared for Yb.", "limits": "There is no silicon channel, gate metal or fixed charge, and the layer was put at the interface by hand. The potentials have no explicit long-range electrostatics. PET-MAD's energies favour large dipoles more than r²SCAN's do, so it probably exaggerates differences between layers. The slab's free faces can set its gap. The melt's height is fixed by an assumed volume for each oxide, which the added thickness mostly repeats.", "note": "This is one small glass. Its step scatters from glass to glass by 0.6 to 1.2 V, depending on the layer, so only the mean of many is a prediction. A state's shares are of its weight inside VASP's PAW spheres, and another division would give other shares.", "zero_of_the_shifts": "The blank only adds HfO₂ to HfO₂, which should shift nothing, yet its vacuum step lies 0.26 ± 0.05 V from that of the stack with no layer, for an unknown cause. So the zero of these shifts is unsure by about that much, and those from the blank were mostly more negative than the measured ones. This layer's mean shift is negative from the blank and positive from the stack with no layer, so the calculation doesn't show which way it moves a threshold.", "threshold_shift_of_all_cells_V": {"mean": -0.087, "standard_error": 0.07, "cells": 126, "mean_from_the_stack_with_no_layer": 0.182}, "r2SCAN": {"vacuum_step_hafnia_less_silica_eV": -0.716, "slab_gap_eV": 2.017, "highest_filled_state_shares": {"O": 0.94, "Si": 0.0, "Hf": 0.06, "Ti": 0.0, "Yb": 0.0}, "lowest_empty_state_shares": {"O": 0.05, "Si": 0.0, "Hf": 0.01, "Ti": 0.93, "Yb": 0.0}, "threshold_shift_V": -1.283, "largest_force_left_eV_per_angstrom": 0.1, "dopants": {"Ti": {"effective_coordination_number": 4.22, "oxygen_bond_angstrom": 1.862, "share_of_its_oxygens_on_Si": 0.2, "share_of_its_oxygens_on_Hf": 0.65}, "Yb": {"effective_coordination_number": 5.26, "oxygen_bond_angstrom": 2.232, "share_of_its_oxygens_on_Si": 0.42, "share_of_its_oxygens_on_Hf": 0.67}}, "Si_O_Si_bridges": 42, "oxygens_on_one_Si": 12, "O_O_bonds": 0}, "HSE06_on_that_structure": {"slab_gap_eV": 3.17}, "structure_from_the_learned_potentials": {"cell_angstrom": [10.5, 10.5, 29.0], "elements": "O O O O Si O O Si O O O Si O O Si O O Si O O O O O O O O O O Si O Si O Si O O Si O Si O O O O Si O Si O O Si O O Si Si Si O O Si O O O O O Si Si O Si Si O Si Si Si O O O O O O O O O O O Hf Hf O Hf Hf O O O O O O O O O O O O O Hf O Hf O Hf O O O Hf O O O O Hf O O O O O Hf O Hf O Hf Hf Hf Hf Hf Hf Hf Hf O O O Hf Hf O O Hf O O O Hf O Hf O O O O Ti O Ti O O O Yb O O Ti O O O Ti Ti O Yb Ti O", "tags": "10111101010011110011001101001001100010001001010101010111000000010100100111211111222121211122212122222212121112221111221211211111212212222222111211111111111111111111111", "positions_angstrom": [[10.061, 2.122, 12.241], [8.316, 8.392, 5.459], [5.686, 2.981, 10.183], [2.144, 2.196, 12.425], [2.544, 2.183, 10.838], [7.918, 6.784, 11.986], [6.318, 6.711, 5.28], [6.395, 1.754, 11.022], [1.421, 1.264, 5.534], [10.1, 8.01, 11.802], [6.534, 1.057, 5.959], [5.37, 5.598, 5.972], [1.194, 1.886, 9.96], [4.619, 5.399, 9.622], [6.834, 7.128, 13.183], [3.106, 3.64, 10.512], [9.181, 1.003, 5.6], [1.27, 0.757, 8.831], [7.56, 8.16, 14.178], [0.244, 2.663, 17.301], [0.269, 9.429, 5.735], [5.67, 9.144, 5.767], [5.444, 7.626, 12.528], [2.837, 7.28, 9.059], [2.613, 5.385, 7.575], [8.23, 8.72, 9.975], [7.86, 4.992, 8.136], [8.038, 2.604, 7.317], [4.642, 4.163, 10.64], [3.978, 0.631, 5.735], [2.709, 4.539, 6.191], [9.317, 6.331, 9.885], [2.597, 8.583, 10.01], [3.137, 3.019, 6.488], [5.168, 0.045, 8.032], [8.206, 8.943, 8.359], [1.5, 9.728, 9.496], [0.126, 0.5, 6.118], [1.202, 4.577, 5.599], [2.591, 0.856, 7.904], [3.635, 1.109, 10.336], [9.595, 8.329, 7.78], [6.825, 8.054, 6.042], [4.107, 9.154, 9.983], [2.78, 1.459, 6.403], [6.038, 0.314, 10.42], [8.992, 4.563, 5.797], [8.884, 7.519, 10.854], [10.44, 6.802, 5.806], [6.013, 1.917, 12.59], [10.389, 5.257, 6.279], [0.769, 2.839, 13.047], [3.793, 6.082, 8.416], [8.081, 3.822, 12.536], [9.414, 3.814, 10.132], [10.153, 2.742, 15.815], [3.939, 5.173, 5.303], [8.042, 10.459, 7.794], [7.034, 8.044, 7.67], [0.086, 0.824, 7.73], [4.993, 6.322, 7.372], [9.786, 8.22, 6.165], [7.77, 4.099, 6.787], [0.455, 4.405, 12.928], [9.235, 4.966, 9.006], [4.689, 0.076, 9.593], [6.305, 4.276, 6.128], [5.329, 0.082, 6.409], [8.919, 2.934, 11.418], [7.97, 1.132, 6.682], [10.423, 5.112, 7.914], [2.285, 8.237, 11.589], [1.898, 5.354, 19.112], [10.063, 3.533, 20.072], [5.745, 7.077, 23.666], [9.816, 7.19, 20.076], [8.635, 5.173, 18.58], [7.073, 10.075, 19.591], [4.643, 0.264, 20.042], [1.034, 9.696, 13.86], [8.508, 1.825, 21.903], [1.788, 8.822, 23.292], [4.374, 0.074, 22.193], [6.677, 10.47, 15.979], [9.622, 3.575, 22.192], [6.606, 1.661, 19.739], [5.786, 5.32, 21.71], [4.979, 7.671, 15.208], [0.112, 6.947, 14.356], [1.899, 4.68, 15.624], [8.187, 7.071, 23.718], [2.936, 0.073, 23.716], [3.259, 5.324, 21.904], [3.49, 6.435, 17.064], [0.495, 7.075, 23.664], [1.829, 1.309, 19.048], [5.745, 3.573, 23.667], [0.538, 8.821, 21.707], [2.936, 3.573, 23.72], [1.787, 5.323, 23.292], [8.187, 0.072, 23.716], [7.04, 8.822, 23.293], [3.483, 3.442, 17.517], [1.788, 1.821, 23.292], [2.345, 8.673, 16.074], [0.536, 5.324, 21.706], [9.717, 0.031, 19.994], [8.708, 8.829, 19.415], [5.755, 5.151, 18.162], [3.259, 1.824, 21.903], [8.51, 8.822, 21.903], [8.507, 5.324, 21.902], [7.252, 8.608, 16.133], [8.269, 1.732, 18.365], [3.761, 9.854, 14.018], [5.816, 8.144, 17.557], [8.187, 3.574, 23.72], [5.786, 1.815, 21.71], [1.555, 6.562, 15.76], [0.535, 1.814, 21.708], [3.795, 5.053, 18.983], [7.176, 7.451, 19.767], [7.038, 1.821, 23.294], [6.833, 5.368, 19.81], [3.602, 1.05, 18.355], [0.075, 5.419, 19.575], [10.395, 1.782, 19.18], [7.243, 1.726, 16.608], [4.373, 3.574, 22.196], [5.468, 8.782, 19.568], [2.936, 7.073, 23.717], [5.787, 8.821, 21.71], [7.216, 3.497, 20.155], [9.624, 0.074, 22.191], [7.039, 5.323, 23.294], [3.259, 8.823, 21.903], [0.496, 3.575, 23.662], [4.374, 7.075, 22.193], [5.746, 0.074, 23.666], [0.495, 0.073, 23.664], [5.598, 1.757, 18.015], [6.1, 3.638, 13.532], [8.71, 8.777, 17.451], [9.624, 7.074, 22.191], [8.966, 1.716, 15.568], [6.728, 5.666, 13.951], [4.517, 6.912, 19.961], [0.865, 2.426, 14.673], [2.944, 3.2, 15.847], [7.62, 6.413, 16.278], [2.351, 10.22, 15.052], [5.02, 4.558, 12.144], [2.561, 7.139, 13.914], [4.362, 3.802, 14.847], [9.259, 5.391, 13.571], [7.981, 1.806, 10.79], [4.396, 3.61, 20.11], [0.985, 8.107, 12.975], [6.73, 3.444, 15.591], [0.138, 6.355, 17.255], [3.797, 9.481, 18.141], [4.085, 8.092, 13.626], [4.054, 8.136, 16.883], [9.532, 4.297, 15.528], [5.655, 5.342, 16.069], [9.044, 5.564, 16.895], [2.909, 1.155, 16.178]]}, "structure_after_r2SCAN": {"cell_angstrom": [10.5, 10.5, 29.0], "elements": "O O O O Si O O Si O O O Si O O Si O O Si O O O O O O O O O O Si O Si O Si O O Si O Si O O O O Si O Si O O Si O O Si Si Si O O Si O O O O O Si Si O Si Si O Si Si Si O O O O O O O O O O O Hf Hf O Hf Hf O O O O O O O O O O O O O Hf O Hf O Hf O O O Hf O O O O Hf O O O O O Hf O Hf O Hf Hf Hf Hf Hf Hf Hf Hf O O O Hf Hf O O Hf O O O Hf O Hf O O O O Ti O Ti O O O Yb O O Ti O O O Ti Ti O Yb Ti O", "tags": "10111101010011110011001101001001100010001001010101010111000000010100100111211111222121211122212122222212121112221111221211211111212212222222111211111111111111111111111", "positions_angstrom": [[10.12, 2.253, 12.242], [8.316, 8.392, 5.459], [5.728, 2.997, 10.147], [2.207, 2.304, 12.376], [2.582, 2.21, 10.788], [7.943, 6.923, 11.91], [6.318, 6.711, 5.28], [6.42, 1.809, 11.06], [1.421, 1.264, 5.534], [10.235, 7.95, 11.676], [6.534, 1.057, 5.959], [5.37, 5.598, 5.972], [1.213, 1.895, 9.95], [4.669, 5.417, 9.575], [6.823, 7.37, 13.041], [3.156, 3.644, 10.398], [9.181, 1.003, 5.6], [1.27, 0.757, 8.831], [7.574, 8.459, 13.951], [0.264, 3.076, 17.144], [0.269, 9.429, 5.735], [5.67, 9.144, 5.767], [5.472, 7.876, 12.307], [2.839, 7.268, 9.098], [2.613, 5.385, 7.575], [8.27, 8.793, 9.967], [7.86, 4.992, 8.136], [8.038, 2.604, 7.317], [4.682, 4.185, 10.581], [3.978, 0.631, 5.735], [2.709, 4.539, 6.191], [9.291, 6.342, 9.85], [2.654, 8.616, 9.996], [3.137, 3.019, 6.488], [5.168, 0.045, 8.032], [8.206, 8.943, 8.359], [1.524, 9.73, 9.496], [0.126, 0.5, 6.118], [1.202, 4.577, 5.599], [2.591, 0.856, 7.904], [3.651, 1.099, 10.336], [9.595, 8.329, 7.78], [6.825, 8.054, 6.042], [4.168, 9.156, 9.911], [2.78, 1.459, 6.403], [6.054, 0.362, 10.464], [8.992, 4.563, 5.797], [8.942, 7.573, 10.788], [10.44, 6.802, 5.806], [6.04, 2.088, 12.608], [10.389, 5.257, 6.279], [0.85, 3.033, 12.942], [3.793, 6.082, 8.416], [8.141, 3.995, 12.476], [9.445, 3.807, 10.095], [10.197, 3.076, 15.654], [3.939, 5.173, 5.303], [8.042, 10.459, 7.794], [7.034, 8.044, 7.67], [0.086, 0.824, 7.73], [4.993, 6.322, 7.372], [9.786, 8.22, 6.165], [7.77, 4.099, 6.787], [0.556, 4.592, 12.713], [9.235, 4.966, 9.006], [4.735, 0.099, 9.597], [6.305, 4.276, 6.128], [5.329, 0.082, 6.409], [8.945, 3.004, 11.423], [7.97, 1.132, 6.682], [10.423, 5.112, 7.914], [2.465, 8.401, 11.627], [1.929, 5.726, 18.766], [10.105, 3.938, 19.795], [5.762, 7.472, 23.349], [9.823, 7.556, 19.778], [8.67, 5.523, 18.316], [7.103, 10.448, 19.291], [4.665, 0.645, 19.761], [0.971, 9.951, 13.7], [8.525, 2.221, 21.586], [1.805, 9.218, 22.975], [4.391, 0.469, 21.876], [6.732, 10.797, 15.762], [9.639, 3.971, 21.876], [6.676, 2.041, 19.478], [5.803, 5.715, 21.393], [4.974, 8.087, 14.897], [0.138, 7.192, 14.3], [1.915, 4.987, 15.464], [8.204, 7.467, 23.401], [2.952, 0.468, 23.4], [3.276, 5.719, 21.588], [3.565, 6.787, 16.79], [0.512, 7.47, 23.347], [1.872, 1.627, 18.75], [5.762, 3.968, 23.351], [0.555, 9.217, 21.39], [2.953, 3.968, 23.403], [1.804, 5.718, 22.975], [8.204, 0.468, 23.399], [7.057, 9.217, 22.976], [3.536, 3.778, 17.319], [1.805, 2.216, 22.975], [2.368, 9.062, 15.869], [0.553, 5.719, 21.389], [9.747, 0.402, 19.721], [8.734, 9.207, 19.152], [5.773, 5.55, 17.973], [3.276, 2.22, 21.587], [8.527, 9.218, 21.586], [8.524, 5.719, 21.585], [7.322, 8.952, 15.893], [8.332, 2.095, 18.146], [3.704, 10.175, 13.696], [5.887, 8.461, 17.273], [8.204, 3.97, 23.403], [5.803, 2.21, 21.393], [1.666, 6.846, 15.704], [0.552, 2.21, 21.391], [3.834, 5.481, 18.787], [7.196, 7.84, 19.483], [7.056, 2.217, 22.977], [6.936, 5.749, 19.551], [3.674, 1.46, 18.106], [0.115, 5.804, 19.269], [10.475, 2.154, 18.993], [7.307, 2.041, 16.412], [4.39, 3.97, 21.879], [5.501, 9.174, 19.264], [2.953, 7.468, 23.401], [5.804, 9.216, 21.393], [7.25, 3.881, 19.894], [9.641, 0.469, 21.874], [7.056, 5.718, 22.977], [3.276, 9.218, 21.586], [0.512, 3.97, 23.345], [4.391, 7.47, 21.876], [5.763, 0.47, 23.349], [0.512, 0.469, 23.347], [5.674, 2.135, 17.765], [6.169, 3.868, 13.451], [8.777, 9.136, 17.193], [9.641, 7.469, 21.874], [9.035, 2.027, 15.384], [6.664, 5.929, 13.813], [4.49, 7.35, 19.685], [0.942, 2.713, 14.571], [3.001, 3.511, 15.656], [7.638, 6.768, 16.04], [2.348, 10.568, 14.816], [5.035, 4.668, 12.053], [2.57, 7.383, 13.848], [4.421, 4.146, 14.69], [9.4, 5.643, 13.336], [8.011, 1.838, 10.863], [4.37, 3.962, 19.825], [1.002, 8.292, 12.974], [6.785, 3.77, 15.461], [0.158, 6.707, 17.078], [3.961, 9.922, 17.79], [4.006, 8.41, 13.246], [4.15, 8.531, 16.556], [9.586, 4.61, 15.288], [5.664, 5.689, 15.883], [9.073, 5.917, 16.627], [2.992, 1.495, 15.93]]}, "run_times": ["melt and quench of 2 cells with the learned potential PET-MAD, 64 runs (167 atoms): 2,597 to 5,814 s each on 4 vCPUs (AMD EPYC, Intel Xeon).", "r²SCAN relaxation in VASP, 128 runs (167 atoms): 1,083 to 16,173 s each on 16 vCPUs (AMD EPYC, Intel Xeon).", "HSE06 single point in VASP, 4 runs (167 atoms): 1,856 to 2,210 s each on 16 vCPUs (AMD EPYC, Intel Xeon)."]}